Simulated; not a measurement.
{"formula": "SrV6O11", "space_group": "P6_3/mmc", "property": "relaxed structure and formation energy", "method": {"name": "r²SCAN", "program": "dft", "known_error": "On oxides and halides in our tests, it missed measured formation enthalpies by 0.07 eV per atom and volumes by 1% on average. Its competing phases and elements may have used one too. Put on one zero, their energies agreed within 0.13 meV per atom in nine of ten, but about one magnetic run in fifty ended in another state."}, "notes": ["A learned potential took the relaxation's first steps, and DFT finished it. No distortion of lower symmetry was looked for, except any that an order of spins or orbitals brings, so the crystal may be unstable against one.", "The hull is built from a list of measured and predicted phases of these elements, in the same method. Most of those were relaxed by a learned potential and then loosely by DFT, which in a few left the potential's cell as it was.", "In our tests the cohesive energies of 22 transition metals missed by 0.4 eV per atom on average, and a compound carries its elements' errors in proportion.", "The states at the Fermi level are averaged over about 0.1 eV.", "A label such as V1 counts that element's sites, in the structure's order.", "The formation energy is relative to fcc Sr (ferromagnetic in r²SCAN, unlike the real metal; the moments lower it by about 8 meV per atom), bcc V and O₂ molecules.", "The relaxed crystal is itself among the listed phases, one from the Materials Project.", "Without a U, r²SCAN can turn an insulating oxide or halide with moments into a metal.", "r²SCAN can give a metal moments that are too large, or that the real one lacks, and can choose the wrong order."], "caution": "Some of these results are doubtful; see the notes after them.", "structure": {"cell": {"a": 5.785, "c": 13.053}, "sites": [["Sr", "2c", "1/3", "2/3", 0.25], ["V", "2d", "1/3", "2/3", 0.75], ["V", "4e", 0, 0, 0.1475], ["V", "6g", 0.5, 0, 0], ["O", "4f", "1/3", "2/3", 0.5864], ["O", "6h", 0.8495, 0.699, 0.25], ["O", "12k", 0.1721, 0.3442, 0.0811]], "relaxed_in": "r²SCAN", "before_relaxation": {"source": "a measured one from the Crystallography Open Database", "space_group": "P6_3mc", "cell": {"a": 5.77, "c": 13.078}, "sites": [["Sr", "2b", "1/3", "2/3", 0], ["V", "2a", 0, 0, 0.0985], ["V", "2a", 0, 0, 0.3909], ["V", "2b", "1/3", "2/3", 0.4904], ["V", "6c", 0.4949, 0.5051, 0.7463], ["O", "2b", "1/3", "2/3", 0.3345], ["O", "2b", "1/3", "2/3", 0.6537], ["O", "6c", 0.1528, 0.8472, 0.497], ["O", "6c", 0.1737, 0.8263, 0.1666], ["O", "6c", 0.1737, 0.8263, 0.8299]]}}, "values": {"formation_energy_eV_per_atom": -2.779, "energy_above_hull_meV_per_atom": 0, "cohesive_energy_eV_per_atom": 6.17, "band_gap_eV": 0.0, "states_at_fermi_level_per_eV_per_atom": 0.4, "unenhanced_sommerfeld_coefficient_mJ_per_K2_per_mol_of_atoms": 0.94, "density_g_per_cm3": 5.0, "volume_Å3_per_atom": 10.51, "magnetic_order": "ferromagnetic", "kind_of_order_is_decided_in_this_method": true, "net_moment_μB_per_formula_unit": 10.0, "dimensions_of_bonding": 3, "is_polar": false, "nearest_neighbours_Å": {"V–O": 1.83, "Sr–O": 2.73}, "neighbours": {"Sr": "12 O (6 at 2.73 and 6 at 2.90 Å) [SrO₁₂ anticuboctahedron]", "V1": "5 O (3 at 1.83 and 2 at 2.14 Å) [VO₅ trigonal bipyramid]", "V2 and V3": "6 O at 1.93 to 2.02 Å [VO₆ octahedron, angles 81 to 101°]", "O1": "4 V (3 at 2.02 and 1 at 2.14 Å)", "O2": "3 V (1 at 1.83 and 2 at 2.02 Å) and 2 Sr at 2.90 Å", "O3": "3 V (1 at 1.93 and 2 at 1.95 Å) and 1 Sr at 2.73 Å"}, "shortest_distances_of_other_pairs_Å": {"V–V": 2.68, "Sr–V": 3.34}, "lowest_mixture_of_other_formulas": [{"formula": "V2O3", "space_group": "C2/c", "share_of_atoms": 0.463, "formation_energy_eV_per_atom": -2.653, "structure_is_from": "the Materials Project"}, {"formula": "V3O5", "space_group": "C2/c", "share_of_atoms": 0.296, "formation_energy_eV_per_atom": -2.672, "structure_is_from": "the Materials Project"}, {"formula": "Sr3V2O8", "space_group": "R-3m", "share_of_atoms": 0.241, "formation_energy_eV_per_atom": -3.125, "structure_is_from": "the Materials Project"}], "energy_above_that_mixture_meV_per_atom": -6}, "measured": ["Measured at 295 K, in space group P6_3mc: a = 5.770 Å and c = 13.078 Å (Hata et al., Acta Crystallographica C, 2010; COD 2017880). The relaxed volume is 0.3% larger. The relaxed crystal is more symmetric than the measured one: its cell's shape differs by strains of up to 0.3%, and its atoms are displaced by up to 0.08 Å.", "Measured: volume 10.70 Å³/atom (diffraction)."], "notes_on_the_results": {"notes": ["In r²SCAN+U the crystal comes out ferrimagnetic instead.", "The crystal's relaxation began in space group P6_3mc with 36 atoms in the primitive cell, and ended within 0.03 Å of the higher symmetry of space group P6_3/mmc.", "Learned potentials relaxed some other structures of this formula and put them higher, and DFT didn't calculate them, so one may still be lower.", "The V ions lie on a symmetry axis and, by a rough count from the net moment, may have their d level partly filled, and no run started from a Jahn–Teller distortion that alternates from ion to ion. So r²SCAN could have missed a gap that needs such a distortion, or an order of the orbitals or charges."]}, "run_times": {"relaxation_and_ground_state": ["The learned potential PET-OMat, first guess at the structure, which DFT may not use (36 atoms): 12 s on 4 vCPUs (AMD EPYC).", "r²SCAN single point, 2 runs (36 atoms): 29 s (108 k-points, light settings) and 34 s (32 k-points, spin-polarised) on 4 vCPUs (AMD EPYC).", "r²SCAN single point, 9 runs (spin-polarised, light settings): from 16 s to 2.2 min (both of those: 36 atoms, 108 k-points) on 16 vCPUs (AMD EPYC), summing to 8.1 min.", "r²SCAN relaxation, 4 runs (36 atoms, spin-polarised): from 70 s (324 k-points, 2 steps) to 14 min (147 k-points, 19 steps) on 16 vCPUs (AMD EPYC), summing to 20 min.", "r²SCAN single point, 4 runs (spin-polarised, light settings): from 33 s (36 atoms, 108 k-points) to 3.4 min (72 atoms, 72 k-points) on 16 vCPUs (AMD EPYC), summing to 5.4 min.", "r²SCAN single point with band energies, 2 runs (36 atoms, 324 k-points, spin-polarised): 59 s (bands at 3 k-points) and 1.7 min (bands at 71 k-points) on 16 vCPUs (AMD EPYC).", "Together these used 9.7 vCPU-hours."]}}